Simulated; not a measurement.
{"formula": "Ba6ZnAl", "space_group": "I4/mmm", "property": "electric field gradients and quadrupole couplings", "method": {"name": "r²SCAN", "program": "dft", "known_error": "In our tests on 74 crystals, none a known magnet or with a U, 83 quadrupole couplings lay typically 10% from the measured ones, but small ones can be far off, and in four salts with nearly degenerate d orbitals Fe's Mössbauer splittings were mostly 1.6 to 3 times too large."}, "notes": ["The gradients are for atoms at rest. Vzz is the tensor's principal value of largest size. A coupling is the size of eQVzz/h, for the isotope's tabulated quadrupole moment Q (Stone, IAEA, INDC(NDS)-0833, 2021). A site's number counts its element's sites in the structure's order.", "The gradients are those of the magnetic state, whose order, uneven filling of the orbitals or slight distortion can give a site a gradient or an asymmetry that the structure's symmetry forbids. Where it makes a site's atoms differ, the largest is given. An NQR line leaves out the hyperfine field of that order, which would split it.", "The remaining notes are on the crystal's structure and ground state.", "r²SCAN can give a metal moments that are too large, or that the real one lacks, and can choose the wrong order."], "caution": "Some of these results are doubtful; see the notes after them.", "values": {"sites": {"Ba1": {"Vzz_1e21_V_per_m2": -3.36, "asymmetry": 0.0, "isotope": "137Ba", "quadrupole_coupling_size_MHz": 19.2, "highest_NQR_line_MHz": 9.6}, "Ba2": {"Vzz_1e21_V_per_m2": -2.36, "asymmetry": 0.53, "isotope": "137Ba", "quadrupole_coupling_size_MHz": 13.4, "highest_NQR_line_MHz": 7.03}, "Zn": {"Vzz_1e21_V_per_m2": -0.24, "asymmetry": 0.0, "isotope": "67Zn", "quadrupole_coupling_size_MHz": 0.707, "highest_NQR_line_MHz": 0.212}, "Al": {"Vzz_1e21_V_per_m2": 0.38, "asymmetry": 0.0, "Vzz_axis": "along c", "isotope": "27Al", "quadrupole_coupling_size_MHz": 1.36, "highest_NQR_line_MHz": 0.409}}}, "structure": {"cell": {"a": 5.98, "c": 22.448}, "sites": [["Ba", "4e", 0, 0, 0.2545], ["Ba", "8g", 0, 0.5, 0.0849], ["Zn", "2a", 0, 0, 0], ["Al", "2b", 0, 0, 0.5]], "relaxed_in": "r²SCAN", "starting_structure": "a calculated one from the Alexandria database"}, "ground_state": {"method": "r²SCAN", "program": "dft", "energy_above_hull_meV_per_atom": 34, "magnetic_order": "ferromagnetic", "kind_of_order_is_decided_in_this_method": false}, "notes_on_the_results": {"notes": ["At Al, a coarser mesh of k-points changes the gradient by 7%.", "By Löwdin's projections, Al's p orbital along the axis of Vzz holds 0.77 electrons, and the two across it 0.76 each on average. These counts move charge from anions to cations, so they compare only between sites with like neighbours, and to about 0.03 electron. In our tests an imbalance of under 0.2 electron followed the gradient poorly.", "At Ba1, Ba2 and Zn, a coarser mesh of k-points may change the gradient by up to a quarter, or by 0.04 × 10²¹ V/m² where it is small.", "The remaining notes are on the crystal's structure and ground state.", "The magnetic order is undecided, since a rougher run with opposed spins, which are slight within the atomic spheres, ended near or below parallel spins and wasn't followed up."]}, "run_times": {"this_property": ["r²SCAN single point with electric field gradients, 2 runs (8 atoms, spin-polarised): 72 s (1,125 k-points) and 86 s (512 k-points) on 16 vCPUs (AMD EPYC).", "r²SCAN single point (8 atoms, 243 k-points, spin-polarised): 2.6 min on 4 vCPUs (AMD EPYC).", "Together these used 53 vCPU-minutes."]}}